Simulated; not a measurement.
{"formula": "Bi3InO7", "space_group": "C222_1", "property": "elastic stiffness", "method": {"name": "r²SCAN, from the stresses under small strains with the atoms relaxed, at 0 K", "program": "dft", "known_error": "In our tests of r²SCAN on semiconductors and insulators without moments, the bulk modulus was typically 6% from the measured one (167 crystals), and the shear modulus 4%, mostly too high (57)."}, "notes": ["The values leave out spin–orbit coupling.", "The remaining notes are on the crystal's structure and ground state.", "The gap of an oxide of Zn, Cd, In or tetravalent Sn in r²SCAN is often half the real one."], "caution": "Some of these results are doubtful; see the notes after them.", "structure": {"cell": {"a": 7.806, "b": 10.663, "c": 7.648}, "sites": [["Bi", "4a", 0.0421, 0, 0], ["Bi", "8c", 0.231, 0.2653, 0.765], ["In", "4a", 0.5083, 0, 0], ["O", "4b", 0, 0.1488, 0.25], ["O", "4b", 0, 0.5913, 0.25], ["O", "4b", 0, 0.8502, 0.25], ["O", "8c", 0.1988, 0.357, 0.04], ["O", "8c", 0.2182, 0.3849, 0.4471]], "relaxed_in": "r²SCAN", "starting_structure": "a calculated one from the Alexandria database"}, "values": {"bulk_modulus_GPa": null, "shear_modulus_GPa": null, "young_modulus_GPa": null, "poisson_ratio": null, "elastically_stable": null, "elastic_constants_GPa": null, "density_g_per_cm3": 8.91}, "ground_state": {"method": "r²SCAN", "program": "dft", "energy_above_hull_meV_per_atom": 87, "magnetic_order": "none"}, "notes_on_the_results": {"notes": ["A strain of about 1% moves atoms by up to 0.67 Å, and that cell ends about 51 meV per atom below the relaxed crystal. So the crystal is unstable, or only a small barrier keeps it from a lower structure, and there are no reliable elastic constants. Atoms of the site Bi1, counting that element's sites in the structure's order, move furthest, one of them roughly along a, under the strain ε₁ = −1%, ε₄ = −1.5% (x along a and y in the plane of a and b).", "A linear fit to the stresses all the same gives, in GPa, C₁₁ = 267, C₁₂ = 77.0, C₁₃ = 102, C₂₂ = 185, C₂₃ = 85.9, C₃₃ = 193, C₄₄ = −56.7, C₅₅ = 61.4, C₆₆ = −54.8 (atoms relaxed under strains of about 1%, x along a and y in the plane of a and b). By those the crystal would be mechanically unstable. These numbers may be far off, and don't count as results.", "That fit includes the lower structure's stress, so its numbers aren't this crystal's.", "The remaining notes are on the crystal's structure and ground state.", "The crystal lies 87 meV per atom above another structure of this formula, one from our own calculations in space group Ima2."]}, "run_times": {"this_property": ["r²SCAN relaxation in a fixed cell for the elastic constants, 6 runs (22 atoms, 900 k-points): from 11 min (7 steps) to 39 min (30 steps) on 16 vCPUs (AMD EPYC), summing to 2.3 h."]}}